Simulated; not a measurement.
{"what": "the N 1s and Ga 2p XPS lines at a defect", "defect": "a dangling bond on N, backed by three Ga", "place": "1.0 Å into the GaN from interface 1, GaN(1-100) under SiO₂", "stack": "SiO₂ on GaN(1-100)", "series": ["XPS lines: the dangling bonds of one stack, in a stack of SiO₂ on GaN(1-100)"], "model": "The clean cell has 269 atoms and is 12.7 × 10.4 Å in the plane. It repeats 13 Å of GaN and 12 Å of amorphous SiO₂, with no vacuum. In the plane the GaN has r²SCAN's lattice constant (a = 3.184 Å). The film is one small, fully bonded network of about 2.2 g/cm³, which stands in for the glass. Each face has seven Ga–O and seven N–Si bonds to the film. The cell is one of 48 networks that were annealed by switching bonds under a model of springs, with four H atoms on chosen sorts of site. The learned potential PET-MAD relaxed the lowest, and r²SCAN chose among eight for a low energy, a clean gap, a small field in the channel and a usual density. The cell was aged until 47 anneals and pushes with PET-MAD proposed nothing that r²SCAN put 0.01 eV lower. r²SCAN then relaxed its atoms and its period. A real interface has many local structures, and this is only one.", "method": "XPS binding energies by ΔSCF in VASP 6.6.1, with plane waves to 420 eV and PAW potentials, in the screened hybrid HSE06, the meta-GGA r²SCAN and the GGA PBEsol, each self-consistent. A binding energy is the total energy with one core electron taken from one atom, less the ground state's, with the atoms held. The valence electrons relax about the hole. The hole is spherical and has no spin, and the other core electrons are frozen, so there are no multiplets, spin–orbit splittings, satellites or widths. The structures were relaxed beforehand in our DFT code's HSE06. The runs have the one k-point (¼, ¼, ¼). The electron leaves the cell, and the hole's periodic images are removed by this study's own solution of Komsa and Pasquarello's model, with the layers' calculated optical permittivities. That leaves a lone hole at its nearest interface, with the thick layer on each side going on for ever, and with any layer of under 8.5 Å between them as it is. No layer has free carriers. The defect has the lowest form that a search found near its site, from starts that were built by rule or proposed by learned potentials. It's named as it was built, and its bonds show what it became. Only a few of the added and near atoms have a hole. Most near ones were picked for a bond to an added atom or for the largest change of their potential in our DFT code, so they aren't typical. Each charge has the spin that a search for lower electronic states found in our DFT code, and keeps it with the hole. Of the charges that stayed at the defect, those given are up to three that HSE06 has lowest as the Fermi level crosses the gap of GaN, with the one at its top, and the neutral one of a bare O vacancy. None under −4 was tried, and those over +4 only for some impurities and added protons. The defect's own images are removed by that model too, with static permittivities, and its cell is lined up with the clean stack at the far atoms. The PAW files are Ga_d, H, N, O and Si_GW. VASP's warning from BRMIX comes once, as a charged cell's run starts from neutral atoms' densities, and is harmless there. Where mixing didn't settle, a run went on by direct minimisation, and any error from FEXCP is that first try's.", "known_errors": "Against measurements, this study's HSE06 values (r²SCAN's at metals) were off on average by 0.32 eV (28.4%) in 55 shifts of atoms at interfaces or defects (with the right sign in 50 of the 51 of 0.3 eV or more), 0.33 eV (12.1%) in 16 shifts between layers (with the right sign in 16 of the 16 of 0.3 eV or more) and 0.42 eV (42% of a typical shift of 1 eV) in 38 lines counted from another element's or from a metal's Fermi level. Our marks are 25% with nine right signs in ten for each of the first two groups, and 0.5 eV for the third. By those, the first misses. Without GeO₂'s values, whose miss led us to change Ge's PAW file, the first group was 0.29 eV (26.6%) off, and the first misses. 49 more measured values have no calculated one. A measured peak's assignment to a bonding is itself often inferred, and some were measured on another shell, as Ga's and Ge's 3d. Of the shifts in the first two groups, Ga's 6 were 0.39 eV (55%) off, too small. As a test of the frozen core, HSE06's shifts between gas molecules were set against all-electron ΔSCF in PySCF: N 1s was, on average over 5 shifts, 0.07 eV (2%) off; Ga 2p was, on average over 2 shifts, 0.08 eV (5%) too large. In r²SCAN, a cell of twice the area moved six shifts in three clean stacks by up to 0.04 eV (4% of a shift of 1 eV), and a 4 × 4 mesh of k-points by up to 0.01. A shift between two layers includes this model's interface dipole. Its error can only be judged from the band offsets, which have the functional's own error too. Over this study's defects the size checks average 0.02, 0.03 and 0.07 eV at charges 0, ±1 and ±2 (about 9, 3 and 6% of the initial-state changes), though far-reaching forms have none. At ±3 and ±4, where few have one, the correction for the defect's images averages 0.4 eV (25%). No higher charge has one, so those are the least sure. ", "notes": ["An unpaired electron splits the lines of the atoms that it lies on, and the values are of the mean.", "No value is given where it wasn't run, as r²SCAN's hole had drawn electrons into an empty level. That is so in HSE06 for N158 in charge 0.", "No value is given where the hole pulls an empty level under the filled ones, and draws electrons into it, which sudden photoemission need not do. That is so in r²SCAN and PBEsol for N158 in charge 0 and Ga157 in charge 0."], "conventions": "A shift is positive where the binding energy is higher, and counts from a layer's mean line in the clean stack: N 1s and Ga 2p from that of the GaN. A mean line is that of the layer's regular inner atoms, with their mean initial state and the mean screening of up to three of them. A shift's initial-state part is that of the core's Kohn–Sham level in the ground state, and its final-state part is the rest, which comes from how the hole is screened. Each binding energy is calculated as a difference from the same line in a gas, and put on an absolute scale by the measured N 1s at 405.56 eV in NH₃ (as given in Huang, J. Chem. Theory Comput., 20, 7990, 2024). A shift uses no measured value. The valence edge of GaN is its bulk's, at the layer's middle in the clean stack, in each functional's own bands, and a crystal's includes spin–orbit coupling. Its distance from this cell's last filled level is our DFT code's, with r²SCAN's for PBEsol. A measurement from the Fermi level is higher by that level's height over the edge. An IAO charge is an atom's charge in our DFT code's intrinsic atomic orbitals, in HSE06, without the hole. Atoms keep their numbers in the clean stack. A depth counts from the plane that divides two layers, which an interface's own atoms can lie on either side of. Both interfaces are GaN(1-100) under SiO₂. Added atoms follow the last. A change is an atom's binding energy with the defect, less its own in the clean stack. Places in Å count from the defect's centre, with z across the layers. A size check is what a cell of twice the area, relaxed again, would add to a line's initial-state part, going by the potential at that atom in our DFT code's HSE06. The values don't include it.", "mean_lines_of_the_clean_stack": [{"line": "Ga 2p", "layer": "GaN", "inner_atoms": 48, "of_which_a_hole_counts_in_the_mean": 1, "shift_eV": "the zero", "Ga 2p binding energy from the valence edge of GaN, less that of gaseous GaCl₃ from the vacuum, eV": {"HSE06": -11.11, "r²SCAN": -10.53, "PBEsol": -10.19}, "standard_deviation_of_their_initial_state_shifts_in_PBEsol_eV": 0.05, "slope_of_the_layer's_initial_state_shifts_along_z_in_PBEsol_eV_per_nm": 0.0, "part of the line that is screening by the other layers, in the continuum model, eV": 0.05}, {"line": "N 1s", "layer": "GaN", "inner_atoms": 48, "of_which_a_hole_counts_in_the_mean": 1, "shift_eV": "the zero", "N 1s binding energy from the valence edge of GaN, eV": {"HSE06": 395.31, "r²SCAN": 395.77, "PBEsol": 396.25}, "standard_deviation_of_their_initial_state_shifts_in_PBEsol_eV": 0.05, "slope_of_the_layer's_initial_state_shifts_along_z_in_PBEsol_eV_per_nm": 0.0, "part of the line that is screening by the other layers, in the continuum model, eV": 0.05}], "the_same_atoms_in_the_clean_stack": [{"atom": "N158", "place": "0.8 Å into the GaN from interface 1", "bonds_angstrom": {"H162": 1.02, "Ga157": 1.934, "Ga134": 1.947, "Ga141": 1.95}, "iao_charge": -0.83, "N 1s shift, eV": {"HSE06": 1.02, "r²SCAN": 1.05, "PBEsol": 0.94}, "parts_of_PBEsol's_shift_eV": {"initial_state": 0.29, "final_state": 0.65}}, {"atom": "Ga157", "place": "0.8 Å into the GaN from interface 1", "bonds_angstrom": {"O239": 1.795, "N158": 1.934, "N140": 1.944, "N144": 1.944}, "iao_charge": 0.97, "Ga 2p shift, eV": {"HSE06": 0.06, "r²SCAN": 0.07, "PBEsol": 0.07}, "parts_of_PBEsol's_shift_eV": {"initial_state": -0.28, "final_state": 0.35}}], "with_the_defect": [{"charge": "0", "net_spin_moment_mu_B": 1, "hirshfeld_spins_in_dft's_HSE06": {"N158": 0.78}, "Fermi levels at which our DFT code's HSE06 has it lowest of the charges that stayed at the defect, in eV over the valence edge of GaN where that layer comes nearest, in a gap of 3.21 eV": [0.0, 1.41], "place": "1.0 Å into the GaN from interface 1", "atoms_with_a_hole": [{"atom": "N158", "which": "0.0 Å from the defect's centre", "place": "1.0 Å into the GaN from interface 1", "bonds_angstrom": {"Ga157": 1.917, "Ga134": 1.926, "Ga141": 1.928}, "bond_angles_degrees": [114, 115, 117], "iao_charge": -0.57, "size_check_eV": 0.0}, {"atom": "Ga157", "which": "1.9 Å from the defect's centre", "place": "0.8 Å into the GaN from interface 1", "bonds_angstrom": {"O239": 1.788, "N158": 1.917, "N144": 1.946, "N140": 1.947}, "iao_charge": 0.97, "Ga 2p shift, eV": {"HSE06": 0.02}, "change_eV": {"HSE06": -0.05}, "size_check_eV": 0.0}], "near_atoms_angstrom": {"N158": [0.0, 0.0, 0.0], "Ga157": [-0.01, -1.91, 0.16], "Ga134": [-1.65, 0.75, -0.64], "Ga141": [1.63, 0.77, -0.68], "N123": [-1.6, 0.11, -2.5], "N124": [1.61, 0.1, -2.51], "N140": [-1.62, -2.5, -0.77], "N144": [1.62, -2.52, -0.72], "N136": [-1.55, 2.68, -0.64], "N142": [1.58, 2.7, -0.64], "O239": [-0.18, -2.7, 1.75], "N146": [3.24, 0.05, 0.17], "N152": [-3.25, 0.04, 0.28], "Ga159": [0.01, 3.33, 0.37], "O224": [2.32, -0.17, 2.61], "Ga109": [0.01, 0.73, -3.42], "Ga122": [1.61, -1.86, -2.53]}, "PBEsol's initial-state changes of the near atoms' lines, with no hole, eV": {"N158 1s": 0.28, "Ga157 2p": -0.03, "Ga134 2p": -0.06, "Ga141 2p": -0.07, "N123 1s": 0.07, "N124 1s": 0.06, "N140 1s": 0.0, "N144 1s": -0.02, "N136 1s": -0.01, "N142 1s": -0.02, "O239 1s": 0.05, "N146 1s": -0.01, "N152 1s": -0.01, "Ga159 2p": -0.03, "O224 1s": -0.12, "Ga109 2p": 0.02, "Ga122 2p": 0.0}}, {"charge": "−1", "net_spin_moment_mu_B": 0, "Fermi levels at which our DFT code's HSE06 has it lowest of the charges that stayed at the defect, in eV over the valence edge of GaN where that layer comes nearest, in a gap of 3.21 eV": [1.42, 3.21], "place": "0.8 Å into the GaN from interface 1", "atoms_with_a_hole": [{"atom": "N158", "which": "0.0 Å from the defect's centre", "place": "0.8 Å into the GaN from interface 1", "bonds_angstrom": {"Ga134": 1.846, "Ga157": 1.847, "Ga141": 1.849}, "bond_angles_degrees": [111, 112, 114], "iao_charge": -0.92, "N 1s shift, eV": {"HSE06": -1.88, "r²SCAN": -1.78, "PBEsol": -1.72}, "parts_of_PBEsol's_shift_eV": {"initial_state": -1.89, "final_state": 0.17}, "change_eV": {"HSE06": -2.9, "r²SCAN": -2.83, "PBEsol": -2.66}, "parts_of_PBEsol's_change_eV": {"initial_state": -2.18, "final_state": -0.48}, "size_check_eV": 0.03}, {"atom": "Ga157", "which": "1.8 Å from the defect's centre", "place": "0.8 Å into the GaN from interface 1", "bonds_angstrom": {"O239": 1.806, "N158": 1.847, "N144": 1.996, "N140": 1.996}, "iao_charge": 0.95, "Ga 2p shift, eV": {"HSE06": -1.1, "r²SCAN": -1.06, "PBEsol": -1.0}, "parts_of_PBEsol's_shift_eV": {"initial_state": -1.31, "final_state": 0.31}, "change_eV": {"HSE06": -1.16, "r²SCAN": -1.13, "PBEsol": -1.07}, "parts_of_PBEsol's_change_eV": {"initial_state": -1.03, "final_state": -0.04}, "size_check_eV": 0.04}], "near_atoms_angstrom": {"N158": [0.0, 0.0, 0.0], "Ga134": [-1.56, 0.65, -0.74], "Ga157": [-0.01, -1.85, 0.04], "Ga141": [1.54, 0.67, -0.77], "N123": [-1.62, 0.06, -2.67], "N124": [1.62, 0.05, -2.67], "N136": [-1.55, 2.62, -0.8], "N140": [-1.62, -2.56, -0.91], "N144": [1.61, -2.58, -0.85], "N142": [1.58, 2.64, -0.79], "O239": [-0.19, -2.77, 1.58], "N146": [3.24, -0.01, 0.02], "N152": [-3.25, -0.02, 0.13], "Ga159": [0.01, 3.25, 0.23], "O224": [2.36, -0.24, 2.49], "Ga109": [0.01, 0.67, -3.55], "O227": [0.15, 2.99, 2.03]}, "PBEsol's initial-state changes of the near atoms' lines, with no hole, eV": {"N158 1s": -2.18, "Ga134 2p": -1.03, "Ga157 2p": -1.03, "Ga141 2p": -1.03, "N123 1s": -0.64, "N124 1s": -0.64, "N136 1s": -0.54, "N140 1s": -0.61, "N144 1s": -0.58, "N142 1s": -0.55, "O239 1s": -0.71, "N146 1s": -0.55, "N152 1s": -0.56, "Ga159 2p": -0.51, "O224 1s": -0.58, "Ga109 2p": -0.48, "O227 1s": -0.58}}], "agreement_of_the_functionals_on_the_changes": {"margin": 0.1, "all methods": {"on_each_atom's_sign": {"agree": 2, "disagree": 0}, "on_each_pair's_order": {"agree": 1, "disagree": 0}}, "r²SCAN against HSE06": {"on_each_atom's_sign": {"agree": 2, "disagree": 0}, "on_each_pair's_order": {"agree": 1, "disagree": 0}, "mean_difference": 0.05, "mean_absolute_difference_as_percent_of_the_mean_size": 2.5, "mean_absolute_difference_in_changes_between_atoms_as_percent_of_their_mean_size": 2.3}, "PBEsol against HSE06": {"on_each_atom's_sign": {"agree": 2, "disagree": 0}, "on_each_pair's_order": {"agree": 1, "disagree": 0}, "mean_difference": 0.165, "mean_absolute_difference_as_percent_of_the_mean_size": 8.1, "mean_absolute_difference_in_changes_between_atoms_as_percent_of_their_mean_size": 8.6}}, "median minutes for one hole on 32 CPUs, with each functional starting from the last one's orbitals": {"PBEsol": 7.2, "r²SCAN": 6.6, "HSE06": 64.9}, "run_times": ["single points of the ground state in VASP, in PBEsol, then r²SCAN, then HSE06, 3 runs (268 to 269 atoms): 4,756 to 8,070 s each on 32 vCPUs (AMD EPYC).", "single points with a core hole in VASP, in PBEsol, then r²SCAN, then HSE06, 7 runs (268 to 269 atoms): 3,813 to 17,700 s each on 32 vCPUs (AMD EPYC, Intel Xeon).", "single points with a core hole in VASP, in PBEsol, then r²SCAN (268 atoms): 1,407 s on 32 vCPUs (Intel Xeon)."]}